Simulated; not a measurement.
{"formula": "Nd3Co13B2", "space_group": "P6/mmm", "property": "optical response and colour of a metal", "method": {"name": "r²SCAN", "program": "our DFT code", "known_error": "In our tests on 21 metals, its reflectance near 633 nm missed the measured one by 4 percentage points in the median, but by 19 to 28 in copper, TiN and AuAl₂, and in an earlier test by 38 in VN."}, "notes": ["The spectrum is that of independent particles, without local fields or spin–orbit coupling. The free electrons' damping isn't calculated, but taken as 0.1 eV. The transitions between bands are smeared by 0.1 eV, and their lifetimes, which would smooth peaks and dips, are left out.", "A reflectance is a flat surface's at normal incidence, and the colour is that of its mirror reflection in daylight. They and ε are means over polarisations. The film is free-standing and has that mean ε, and the sunlight is AM1.5G. The sphere is far smaller than the wavelength, and a value for a range is a mean over photon energy.", "These are the figures of the magnetic order that is given, and can change much with that order. The plasma energy and colour can be far off if the moments are false. The 4f electrons of Nd are held in the core, so every transition from or to them is missing.", "The lowest plasmon is taken as the first energy at which ε₁ rises through zero with an ε₂ under 2, or under 5 if that zero is sharp. The strongest peak of energy loss can lie far higher. Over 8 eV ε₁ often grazes zero, so the plasmon can be many eV wide, and another zero could have counted. Its energy hasn't been tested against measurement.", "The remaining notes are on the crystal's structure and ground state.", "Nd is calculated as trivalent, with its 4f electrons held in the core, so their moment and levels are left out. Its PAW file is pslibrary's, regenerated with an added f projector that was set by agreement with VASP.", "r²SCAN puts the magnetic metals Cr, Fe and Co too low in energy beside many of their compounds, so one that has been made can seem unstable, most of all where that element is among its competing phases.", "r²SCAN can give a metal moments that are too large, or that the real one lacks, and can choose the wrong order."], "caution": "The crystal's structure or ground state is in some doubt; see the notes after the results.", "structure": {"cell": {"a": 5.101, "c": 10.603}, "sites": [["Nd", "1a", 0, 0, 0], ["Nd", "2e", 0, 0, 0.3215], ["Co", "3g", 0.5, 0, 0.5], ["Co", "4h", "1/3", "2/3", 0.3219], ["Co", "6i", 0.5, 0, 0.1364], ["B", "2c", "1/3", "2/3", 0]], "relaxed_in": "r²SCAN", "starting_structure": "a measured one from the Crystallography Open Database"}, "values": {"unscreened_plasma_energy_of_free_electrons_eV": 3.02, "least_unscreened_plasma_energy_over_polarisations_eV": 2.9, "polarisation_of_plasmon_and_onset": "along c", "lowest_plasmon_eV": 13.74, "interband_onset_eV": null, "reflectance_percent": {"450 nm": 57, "550 nm": 57, "633 nm": 60, "650 nm": 60}, "permittivity_at_633_nm": {"ε1": -4.7, "ε2": 22}, "interband_ε2": {"0.5 eV": 87, "0.75 eV": 68, "1 eV": 53, "1.25 eV": 36, "1.5 eV": 30, "2 eV": 21, "3 eV": 14, "5 eV": 6.8}, "plasmonic_quality_−ε1/ε2_at_633_nm": 0.22, "colour_CIELAB": {"L*": 80, "a*": 1, "b*": 0, "C*": 1}, "sunlight_absorbed_by_an_opaque_piece_percent": 37, "daylight_through_a_10_nm_film_percent": 22, "width_of_hyperbolic_range_eV": 0.0, "absorption_of_a_small_sphere_in_water_um2_per_um3": {"400 to 700 nm": 15, "700 to 1350 nm": 4.2}, "mean_interband_ε2_from_800_to_2500_nm": 53}, "ground_state": {"method": "r²SCAN", "program": "our DFT code", "energy_above_hull_meV_per_atom": 66, "magnetic_order_without_4f_moments": "ferromagnetic", "kind_of_order_is_decided_in_this_method": false}, "notes_on_the_results": {"notes": ["The free electrons' plasma energy is 3.02 eV (2.9 across c and 3.2 along c). The plasmon is given for light polarised along c, where the crystal conducts best. That polarisation's ε₁ first rises through zero at 9.28 eV, but with an ε₂ of 2.2 that is too damped to count as a plasmon. With such a loss a zero counts only if its width is under a fifth of its energy, and this one's width is 2.76 eV. The lowest zero that is sharp, or has little loss, is the plasmon at 13.74 eV.", "For light polarised along c, the ε₂ of the transitions between bands is already over 1 at 0.3 eV, the lowest energy that is looked at, so no onset is given. A clear window, in which it stays under 1 just above the plasmon, is looked for only where the plasmon lies under 5 eV.", "The absorption of a small sphere of it in water has no strong, clear peak between 0.5 and 5 eV, but rises to 72 μm² per μm³ by 5 eV. The sphere's plasmon needs ε₁ near −3.5 and a small ε₂.", "From 0.57 eV to 0.77 eV, ε₁ is negative for one polarisation and positive for another. But to count as hyperbolic it has to be larger in size than ε₂ in both, and no such range is 0.05 eV wide. Within that stretch it comes nearest at 0.68 eV, where ε is 3.3 + 70i across c and −26 + 84i along c.", "The remaining notes are on the crystal's structure and ground state.", "The magnetic order is undecided, since the lowest states are too close to rank with confidence."]}, "run_times": {"this_property": ["Our DFT code, r²SCAN single point with independent-particle optics (18 atoms, 600 k-points, 295 bands, k·p interpolation between the k-points, spin-polarised): 3.9 min on 16 vCPUs (AMD EPYC)."]}}